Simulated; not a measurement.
{"formula": "La3FeInS7", "space_group": "P6_3", "property": "dielectric response", "method": {"name": "r²SCAN finite displacements for the vibrations and the Born charges, by forces and Berry phases, and HSE06 perturbation theory for the electronic permittivity, at 0 K, in its magnetic order and averaged over that order's domains", "program": "dft", "known_error": "In our tests of this method on magnetic insulators in which HSE06 gave a value, most of them with a U, the electronic permittivity was typically 5% from the measured one (12 crystals, whose mean errors reached 10%), and the static one typically 7% (15, many measured at room temperature, whose mean errors reached 21%)."}, "notes": ["Perturbation theory here doesn't take r²SCAN with spin, so the electronic permittivity is HSE06's, on the same structure.", "The indices and the reflectance, at normal incidence, hold well below the gap and above the vibrations, and the polarisability is by Clausius and Mossotti's relation. A single permittivity is a mean over directions, and the single index and the reflectance follow from the mean electronic permittivity. The principal indices are listed lowest first, and the birefringence is their spread.", "Tensors have x along a and y in the plane of a and b, and a Born tensor is that of the atom at its site's listed position, with a row for each direction of the field. An element's sites are numbered in the structure's order.", "The listed frequencies are harmonic, at Γ and transverse, with each degenerate set given once. Stability away from Γ wasn't calculated.", "The static permittivity is for a cell that keeps its shape, so it leaves out any part from a piezoelectric strain.", "The remaining notes are on the crystal's structure and ground state.", "r²SCAN can choose the wrong magnetic order, or give one to a crystal that really has none."], "caution": "Some of these results are doubtful; see the notes after them.", "structure": {"cell": {"a": 10.179, "c": 6.337}, "sites": [["La", "6c", 0.1497, 0.3737, 0], ["Fe", "2a", 0, 0, 0.3109], ["In", "2b", "1/3", "2/3", 0.4275], ["S", "2b", "1/3", "2/3", 0.8067], ["S", "6c", 0.0829, 0.5683, 0.2613], ["S", "6c", 0.0939, 0.2268, 0.5722]], "relaxed_in": "r²SCAN", "starting_structure": "a measured one from the Crystallography Open Database"}, "values": {"static_permittivity": 17.6, "electronic_permittivity": 6.29, "ionic_permittivity": 11.3, "refractive_index": 2.51, "principal_refractive_indices": [2.498, 2.498, 2.527], "birefringence": 0.028, "reflectance_below_the_gap": 0.185, "electronic_polarisability_Å3_per_formula_unit": 43.3, "static_permittivity_tensor": [[16.7, 0, 0], [0, 16.7, 0], [0, 0, 19.5]], "electronic_permittivity_tensor": [[6.24, 0, 0], [0, 6.24, 0], [0, 0, 6.38]], "born_charges_e": [{"site": "La", "mean": 4.33, "tensor": [[3.64, -0.24, 0.29], [-0.12, 5.55, 0.6], [0.22, -0.08, 3.8]]}, {"site": "Fe", "mean": 1.93, "tensor": [[1.47, -0.03, 0], [0.03, 1.47, 0], [0, 0, 2.84]]}, {"site": "In", "mean": 2.81, "tensor": [[2.62, 0.07, 0], [-0.07, 2.62, 0], [0, 0, 3.19]]}, {"site": "S1", "mean": -2.56, "tensor": [[-2.47, 0, 0], [0, -2.47, 0], [0, 0, -2.76]]}, {"site": "S2", "mean": -2.49, "tensor": [[-2.72, 0.32, 0.32], [0.38, -2.64, -0.13], [0.49, -0.08, -2.1]]}, {"site": "S3", "mean": -2.57, "tensor": [[-2.66, -0.01, 0.11], [-0.17, -2.26, -0.35], [0.04, -0.21, -2.79]]}], "infrared_active_frequencies_cm-1": [47, 69, 77, 81, 94, 119, 122, 146, 147, 162, 173, 177, 202, 204, 219, 223, 243, 268, 282, 312, 322, 357], "permittivity_that_each_adds": [0.13, 0.03, 0.21, 0.06, 0.03, 0.62, 0.27, 2.77, 1.19, 0.04, 3.19, 0.19, 0.39, 0.61, 0.28, 0.0, 0.97, 0.04, 0.07, 0.13, 0.0, 0.09], "other_optical_frequencies_cm-1": [66, 71, 76, 79, 87, 100, 113, 133, 137, 161, 166, 169, 184, 204, 218, 229, 231, 237, 245, 261, 274, 319, 326, 357], "highest_polar_longitudinal_frequency_cm-1": 371}, "ground_state": {"method": "r²SCAN", "program": "dft", "energy_above_hull_meV_per_atom": 13, "magnetic_order": "antiferromagnetic", "kind_of_order_is_decided_in_this_method": false}, "notes_on_the_results": {"notes": ["Of the 11.3 that the ions add to the mean permittivity, 3.19 comes from the vibration at 173 cm⁻¹ (kinetic energy 67% S and 23% Fe), 2.77 from that at 146 cm⁻¹ (61% S and 30% Fe) and 1.19 from that at 147 cm⁻¹ (67% S, 20% La and 13% Fe). The lowest vibration that adds 0.1 or more is at 47 cm⁻¹ (83% La and 15% S), and adds 0.13. The polar vibrations' mean frequency, weighted by what each adds and taken over inverse squares, is 147 cm⁻¹.", "The lowest optical vibration's kinetic energy is 83% La and 15% S, and the highest one's 86% S and 14% In.", "Where the gap without exact exchange is narrow or closed, as it is here, HSE06's electronic permittivity can be far off.", "Whether it has a gap depends on its magnetic state, since it is a metal in at least one other that was tried.", "For comparison, the crystal was relaxed again and calculated wholly in PBEsol, with a U of 3.5 eV on Fe. Its volume there is 4.4% smaller. Its gap on the k-mesh is then 1.71 eV. That gives a mean electronic permittivity of 7.86 and a static one of 19.1, with the lowest vibration at 47 cm⁻¹. That relaxation, and any run in PBEsol with phonons or Berry phases, count in this record's times, but not in its values.", "The remaining notes are on the crystal's structure and ground state.", "The magnetic order is undecided, since the states that were compared may fill their orbitals differently.", "A distortion to a lower symmetry strains the crystal by up to 0.6% and shifts atoms by up to 0.04 Å, which is averaged out in the structure that is given.", "Without a U, the gap in r²SCAN of a compound with moments on an open d shell can be several times too narrow."]}, "run_times": {"this_property": ["r²SCAN finite-difference Γ-point phonons with their ground state (24 atoms, 45 k-points, spin-polarised): 70 min on 16 vCPUs (AMD EPYC).", "r²SCAN single point with Berry-phase polarisation, 73 runs (24 atoms, 96 k-points, spin-polarised): 83 s to 7.7 min each on 16 vCPUs, summing to 3.1 h.", "HSE06 single point (24 atoms, 16 k-points, spin-polarised): 4.9 min on 16 vCPUs (Intel Xeon).", "HSE06 DFPT permittivity and Born charges with their ground state (24 atoms, 16 k-points, further k-points of its own for the field's response, spin-polarised): 26 min on 32 vCPUs (Intel Xeon).", "PBEsol+U single point, 4 runs (spin-polarised): from 50 s (48 atoms, 12 k-points) to 3.3 min (48 atoms, 40 k-points) on 16 vCPUs (AMD EPYC), summing to 6.5 min.", "PBEsol+U search for the lowest filling of the orbitals (48 atoms, 4 k-points, spin-polarised, light settings): 9.4 min on 16 vCPUs (AMD EPYC).", "PBEsol+U relaxation (48 atoms, 12 k-points, spin-polarised, 6 steps): 1.8 min on 16 vCPUs (AMD EPYC).", "PBEsol+U single point with band energies, 3 runs (24 atoms, 80 k-points, spin-polarised): from 65 s (bands at 17 k-points) to 2.1 min (bands at 54 k-points) on 16 vCPUs (AMD EPYC), summing to 4.8 min.", "PBEsol+U DFPT Γ-point phonons, permittivity and Born charges with their ground state (24 atoms, 32 k-points, 256-point k-mesh for the field's response in a reduced basis, spin-polarised): 92 min on 32 vCPUs (Intel Xeon).", "Together these used 138 vCPU-hours."]}}